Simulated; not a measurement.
{"material": "Cu₅Sn₄ with Ag on 6 of 15 Cu sites", "family": "alloyed compounds of solder joints and wire bonds", "design": {"compound": "Cu5Sn4", "pad_additive": "Ag", "pad_percent": 40, "solder_additive": "none", "solder_percent": 20}, "formula": "Cu3Ag2Sn4", "started_from": "a structure of the plain compound from a list of calculated crystals, which a learned potential may have relaxed", "space_group_of_that_start": "C2", "method": "r²SCAN, at 0 K, with the cell and atoms relaxed and without spin–orbit coupling", "check_against_measurements": {"summary": "For plain compounds the change of volume passed its check against diffraction, where differences between two missed by 1.6 percentage points (root mean square, 106 crystals), or 2.1 for those of Fe and Co (19). So did an additive's effect on it in alloys without Fe or Co, missing by 0.8 in 10 series. The heat was compared with calorimetry on 52 crystals, and on 11 additions, whose effects it missed by 3.7 kJ for each mole of atoms, against a bar of 2.5, and the energy above rivals is unchecked.", "properties": {"change of volume": {"bar": "missed, with an error in an additive's effect of 1.01 percentage points in alloys with Fe or Co, the only ones that missed, against a bar of 1 and 1.7 for predicting no change", "least_change_taken_as_resolved": "2.2 percentage points"}, "heat of reaction": {"bar": "missed, with an error in a change of 11 kJ for each mole of atoms, against a bar of 8 and 27 for predicting no change", "least_change_taken_as_resolved": "11.1 kJ/mol of atoms"}}}, "warnings": "The compound is in the lowest of the ordered structures that were tried, which isn't always the one that is known, and it may form only when hot or under pressure. Most measured compounds of Cu, Ni, Fe and Co give out more heat than is calculated, so a positive heat needn't mean that one doesn't form. The rivals are the elements and a list of binary compounds, calculated in the same way, with no solid solutions or ternary compounds. Phonons aren't tested.", "volume_change_on_forming_from_the_solid_elements_percent": -2.46, "heat_of_formation_kJ_per_mole_of_atoms": 0.68, "energy_above_its_rivals_kJ_per_mole_of_atoms": 4.4, "rivals_lowest_mixture_by_shares_of_the_atoms": {"Sn": 0.037, "Ag3Sn": 0.296, "CuSn": 0.667}, "largest_move_of_an_atom_on_relaxing_angstrom": 0.26, "largest_strain_of_the_cells_shape_percent": 2.6, "passes_the_test_of_stability": true, "test_of_stability": "On relaxing, no atom moves by over 0.6 Å and the cell's shape strains by at most 12%. The crystal also lies at most 5 kJ for each mole of atoms above its rivals, or, if the compound without additives already lies above its own rivals, at most 5 kJ more than that.", "volume_cubic_angstrom_per_atom": 19.415, "density_g_per_cm3": 8.374, "structure_before_relaxing": {"cell_angstrom": [[7.5647, 0.0, 0.0], [-3.7823, 6.5626, 0.0], [0.0, -0.1004, 10.5003]], "symbols": ["Cu", "Ag", "Cu", "Cu", "Ag", "Cu", "Cu", "Ag", "Cu", "Cu", "Ag", "Cu", "Ag", "Ag", "Cu", "Sn", "Sn", "Sn", "Sn", "Sn", "Sn", "Sn", "Sn", "Sn", "Sn", "Sn", "Sn"], "fractional_positions": [[0.32092, 0.0, 0.0], [0.99669, 0.01742, 0.62337], [0.97927, 0.98258, 0.37663], [0.01099, 0.01463, 0.87467], [0.99636, 0.98537, 0.12533], [0.31417, 0.34015, 0.74992], [0.97402, 0.65985, 0.25008], [0.31176, 0.6496, 0.62294], [0.66216, 0.3504, 0.37706], [0.31354, 0.66648, 0.87472], [0.64706, 0.33352, 0.12528], [0.61927, 0.32064, 0.87464], [0.29863, 0.67936, 0.12536], [0.63184, 0.33773, 0.62374], [0.29411, 0.66227, 0.37626], [0.67828, 0.0, 0.0], [0.65138, 0.0, 0.5], [0.94821, 0.32586, 0.75032], [0.62235, 0.67414, 0.24968], [0.95553, 0.6417, 0.98057], [0.31383, 0.3583, 0.01943], [0.97472, 0.66263, 0.51998], [0.31209, 0.33737, 0.48002], [0.32224, 0.98054, 0.73048], [0.34171, 0.01947, 0.26952], [0.67141, 0.70163, 0.75017], [0.96978, 0.29837, 0.24983]]}, "structure_after_relaxing": {"cell_angstrom": [[7.4792, -0.0167, -0.0179], [-3.7543, 6.5038, 0.0168], [-0.0234, -0.0871, 10.7905]], "symbols": ["Cu", "Ag", "Cu", "Cu", "Ag", "Cu", "Cu", "Ag", "Cu", "Cu", "Ag", "Cu", "Ag", "Ag", "Cu", "Sn", "Sn", "Sn", "Sn", "Sn", "Sn", "Sn", "Sn", "Sn", "Sn", "Sn", "Sn"], "fractional_positions": [[0.32013, 0.00614, 0.00393], [0.97758, 0.00737, 0.62296], [0.98009, 0.98283, 0.37539], [0.01276, 0.0158, 0.87406], [0.98143, 0.99256, 0.12507], [0.31399, 0.33487, 0.74208], [0.97376, 0.65927, 0.24716], [0.32066, 0.65804, 0.62134], [0.65855, 0.3462, 0.37506], [0.31338, 0.66846, 0.87371], [0.64999, 0.3321, 0.1249], [0.61955, 0.32263, 0.87415], [0.31168, 0.67995, 0.12567], [0.64297, 0.33104, 0.62283], [0.29542, 0.66384, 0.37488], [0.67008, 0.00133, -0.02288], [0.64806, -5e-05, 0.47659], [0.95917, 0.3316, 0.77291], [0.62551, 0.66718, 0.27177], [0.96272, 0.6494, 0.97511], [0.31417, 0.35668, -0.00076], [0.97817, 0.66486, 0.50162], [0.31268, 0.33372, 0.47337], [0.31567, 0.98103, 0.74916], [0.33144, 0.0158, 0.27541], [0.66663, 0.68888, 0.77285], [0.97608, 0.30845, 0.27164]]}, "additives_sites": "One ordered arrangement, the lowest that the learned potential PET-MAD found on relaxing candidates. It also gave the starting volume.", "unused_percentage": "Where the design's additive is \"none\", nothing is added, and the percentage beside it has no effect.", "run_times": ["search of arrangements with the learned potential PET-MAD (27 atoms): 80 s on 16 vCPUs (AMD EPYC).", "r²SCAN relaxation of the cell (27 atoms): 776 s on 16 vCPUs (AMD EPYC).", "r²SCAN relaxation of the cell (27 atoms): 588 s on 60 vCPUs (AMD EPYC).", "r²SCAN bands in the DFT code (27 atoms): 180 s on 60 vCPUs (AMD EPYC)."]}